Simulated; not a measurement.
{"material": "amorphous Zr₃₁Ti₂₈Al₂₆Hf₁₅ oxide", "nominal_atomic_percent": {"Al": 9.06, "Hf": 5.23, "O": 65.16, "Ti": 9.76, "Zr": 10.8}, "how_its_cells_were_made": "The learned potential PET-MAD-S 1.6 cooled 6 melts of about 100 atoms (starting temperature 3300 to 4100 K) at 73 to 90 K/ps, with its pressure corrected to DFT's, to 45% of their starting temperature, and then to 300 K in a few ps. VASP, in r²SCAN+rVV10 without spin, then relaxed each glass's atoms and volume at 0 K. Springs kept the hot anions from pairing. So fast a quench leaves more disorder than a real glass has, and the composition may really crystallise or unmix.", "cell": "Number 2 of 6. One cell's values scatter about the glass's.", "atoms_in_the_cell": {"Al": 8, "Hf": 5, "O": 64, "Ti": 10, "Zr": 11}, "structure": {"method": "A learned potential's quench, last relaxed in r²SCAN+rVV10 by our DFT code.", "cubic_cell_side_angstrom": 10.334, "positions_angstrom": {"Al": [[4.68, 9.1, 6.1], [0.62, 1.3, 9.09], [7.77, 8.88, 6.02], [1.59, 7.11, 8.6], [5.38, 2.99, 7.67], [0.63, 4.41, 0.07], [1.36, 9.45, 6.33], [8.14, 4.88, 0.74]], "Hf": [[3.84, 7.39, 2.77], [0.45, 6.14, 2.64], [3.34, 2.45, 10.02], [6.61, 6.35, 7.23], [9.1, 7.14, 9.49]], "O": [[5.25, 9.52, 10.18], [0.94, 9.81, 2.69], [7.38, 6.58, 0.89], [3.11, 9.6, 7.02], [10.0, 2.04, 5.17], [2.88, 8.34, 9.51], [5.57, 6.79, 8.92], [3.74, 8.09, 4.81], [4.5, 6.82, 0.91], [8.45, 5.07, 2.55], [9.39, 7.67, 2.28], [9.85, 5.84, 0.57], [0.46, 8.22, 9.73], [8.73, 10.27, 2.74], [7.57, 8.51, 9.58], [10.32, 4.74, 4.28], [9.47, 4.23, 6.68], [4.89, 2.78, 5.92], [4.96, 3.56, 3.1], [4.78, 0.33, 5.31], [1.91, 7.41, 1.9], [8.42, 7.38, 6.95], [3.57, 9.44, 2.01], [2.0, 0.31, 5.11], [6.06, 8.5, 2.12], [1.88, 5.63, 9.78], [4.34, 3.88, 8.81], [7.92, 5.57, 8.85], [8.1, 8.27, 4.37], [2.91, 5.65, 3.63], [10.02, 9.59, 5.5], [5.51, 6.21, 3.38], [10.13, 2.25, 2.54], [4.05, 1.55, 8.19], [6.58, 4.3, 7.14], [0.03, 6.26, 8.16], [1.28, 4.43, 1.82], [7.57, 0.35, 5.37], [6.8, 2.07, 8.25], [7.76, 2.56, 2.19], [0.68, 0.16, 7.62], [2.28, 2.91, 4.59], [7.4, 0.74, 0.44], [6.53, 4.06, 0.55], [8.25, 9.91, 7.49], [5.89, 0.96, 2.98], [2.44, 0.48, 9.86], [0.39, 7.27, 4.38], [7.17, 2.97, 4.74], [5.37, 9.69, 7.79], [9.5, 1.9, 8.11], [1.33, 7.74, 6.73], [4.9, 1.59, 0.71], [1.73, 2.56, 7.11], [9.19, 3.64, 10.16], [1.5, 5.17, 6.2], [10.3, 0.48, 0.25], [1.36, 2.85, 9.76], [6.15, 8.1, 6.13], [3.17, 6.5, 7.84], [3.67, 4.13, 0.89], [2.62, 2.1, 2.11], [4.84, 5.74, 6.09], [7.51, 5.7, 4.97]], "Ti": [[5.99, 2.8, 1.68], [9.73, 8.92, 3.58], [6.23, 1.32, 4.74], [8.9, 1.1, 1.43], [0.85, 3.5, 5.89], [6.09, 7.69, 0.2], [3.76, 9.78, 8.81], [9.44, 0.73, 6.6], [5.2, 10.14, 1.69], [2.95, 3.9, 2.58]], "Zr": [[8.9, 3.38, 3.74], [1.34, 1.34, 3.45], [1.56, 9.22, 0.76], [5.79, 4.58, 4.77], [9.98, 6.26, 6.1], [6.9, 0.08, 8.94], [3.23, 1.54, 6.2], [3.87, 5.68, 9.65], [7.39, 6.88, 3.1], [8.31, 3.61, 8.25], [2.96, 6.47, 5.85]]}}, "density": {"method": "The volume that VASP's r²SCAN+rVV10 gave after the learned potential's quench.", "known_error": "It was 4% from the measured density (root mean square) in 45 oxide glasses and dense films.", "g_per_cm3": 5.44}, "thermal_conductivity": {"method": "Calculated by the harmonic theory of Allen and Feldman, in r²SCAN+rVV10 without spin, by our plane-wave PAW DFT code. That relaxed the cell's atoms again at its volume, to 0.003 eV/Å, and found its force constants by perturbation theory, at 500 eV and Γ. They were interpolated to 4×4×4 wavevectors, with the long-ranged forces of the Born charges. A mode's diffusivity sums its couplings to the others by the heat flux, and we gave that sum's delta function a Gaussian's standard deviation of 1.3 meV, which is four spacings of the lower half of the modes. The modes have Bose–Einstein statistics, and the structure is frozen at every temperature. Anharmonicity, the long free paths of sound waves, any electrons' heat and a film's interfaces are left out.", "known_error": "It usually reads low, and it failed its check on films. For about 55 bulk oxide glasses at room temperature, it gave a median 0.8 of the measured value, and 0.65 to 1.1 for eight in ten. About a quarter of those were measured as diffusivities, which we multiplied by our own heat capacities. For 19 oxide and nitride films the median was 0.8 too, but that range was 0.5 to 1.6, and it predicted the changes between one laboratory's films no better than assuming none. In–Zn and In–Ga–Zn oxides read 0.45 to 0.75, and no oxide of Hf or Zr could be checked. Other temperatures are nearly unchecked, and the cold values can be much lower still, as Si₃N₄'s was at 100 K.", "cautions": ["Some of these results are doubtful; see the notes after them."], "at_300_k_w_per_m_k": 1.09, "along_x_y_and_z_at_300_k_w_per_m_k": [1.06, 1.17, 1.05], "by_temperature_w_per_m_k": {"100 K": 0.484, "150 K": 0.712, "200 K": 0.881, "250 K": 1.0, "300 K": 1.09, "400 K": 1.2, "500 K": 1.26, "600 K": 1.3}, "notes_on_the_results": {"cautions": ["In this cell, some interpolated modes away from Γ are imaginary, and are left out."]}}, "dielectric_response": {"method": "Perturbation theory in r²SCAN+rVV10 by our DFT code, on a shifted 2×2×2 mesh, with the ions' part from the harmonic modes at Γ. One soft mode can dominate that part in a cell.", "known_error": "These weren't themselves checked against measurements. In 356 oxide cells both constants were a median 2% above those of a method in VASP, whose static constant erred by about 25% against measured oxides. That one was 1.6 to 1.8 times too high for five of nine films with much La or Zr, and only 0.4 to 0.6 of the four highest measured constants, those of Nb₂O₅, SrTa₂O₆, LaLuO₃ and a bismuth borate.", "electronic_dielectric_constant": 4.67, "static_dielectric_constant": 24.2, "mean_born_charges_e": {"Al": 3.23, "Hf": 5.14, "O": -2.47, "Ti": 4.92, "Zr": 5.2}}, "run_times": ["r²SCAN+rVV10 relaxation, perturbation theory with a field and Allen–Feldman sums in our DFT code (98 atoms): 538 s on 16 vCPUs (AMD EPYC)."]}